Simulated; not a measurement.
{"material": "amorphous SiO₂", "defect": "W in place of Si", "method": "These results are calculated by density functional theory, in the hybrid HSE06 unless a key names another functional. The film is modelled by 6 periodic cells, with no surface, which were chosen from 12 for a low energy, a wide gap and few dangling bonds. First the learned potential PET-MAD-S 1.6 quenched them from the melt at about 80 K/ps, with springs to keep hot anions from pairing. r²SCAN then aged each by keeping whichever of over 100 local disturbances lowered it, and r²SCAN+rVV10 relaxed it to zero stress. Plain r²SCAN then relaxed its atoms once more. Each site is a random Si atom of a cell. The film only relaxes about the defect, and isn't melted or annealed with it, so an impurity that was there during growth may be bonded otherwise. Our plane-wave PAW DFT code relaxed each charge at fixed volume and spin, first in r²SCAN (500 eV) from distorted starts and from the neighbouring charges' structures, and then in HSE06 (450 eV) from the best of those, at the k-point (¼, ¼, ¼), with Γ too for the band edges. Spin–orbit coupling and zero-point motion are left out. Charged cells have Kumagai and Oba's correction, and vertical levels that of Gake et al., both in our own code, with the film's dielectric constants from perturbation theory in r²SCAN, at Γ in one to three of its cells.", "known_error": "In our tests, mostly on vacancies, H and main-group guests in oxides and nitrides, a site's thermodynamic level in HSE06 moved by 0.05 eV in VASP at the same structures (root mean square), by 0.2 in a cell four times as large, and by 0.2 with 60% more starts, which moved a mean of six sites by 0.1. Most hardly moved, and a few by 1 eV or more. Those starts moved HSE06's vertical levels by 0.4 eV, and formation energies in both HSE06 and r²SCAN by 0.2, apart from two sites in Si₃N₄. Where we compared them, HSE06's gaps of such cells lay from about 1.5 eV under measured ones (SiO₂ and AlN) to about 1 over (Nb₂O₅), so whether a level near an edge is in a real film's gap isn't settled.", "check_against_measurements": "In HSE06, eleven vertical levels in amorphous oxides were 0.9 eV from measured absorption, photoemission and detrapping energies (root mean square), which misses our bar of 0.6, though an absorption also has the attraction that these leave out. The error in a change was 1.2 eV, against 2.1 for predicting none. HSE06's thermodynamic levels in two silicate glasses failed against redox potentials in melts: under 80% of pairs were in order, and changes were worse than predicting none. A melt compensates each charge and these cells don't, and the errors follow the defect's charge, by about 1 eV for each unit.", "warnings": ["Some of these results are doubtful; see the notes after them."], "definitions": "A level is the Fermi level at which two relaxed charges are equal in energy, whatever barrier lies between them. A vertical level keeps the atoms of its first charge, and has no attraction between electron and hole. Each method's edges are its own highest filled and lowest empty levels of the same cell with nothing added. They can be tail states, and they and the film's own traps can lie on the miscoordinated atoms that a fast quench leaves. U is the level at which a charge gains an electron less that at which it loses one. It is given only at sites where every carrier is on or beside the defect, and the spin on the W changes in both steps with no bond between anions made or broken, so its mean needn't be the difference of the mean levels. A carrier counts as spread if under about half of it lies in a sphere of 15 atoms' volume. So small a cell can't hold a shallow, hydrogen-like state. A state with no unpaired electron is spin-restricted. Each method has its own state of each charge, which is the lowest that it found, except that one with a spread carrier has to be 0.7 eV lower to count, and one with a carrier trapped elsewhere 0.5 eV. Charges that weren't tried can be lower, as the film itself can trap further carriers. A bond is any contact within 0.45 Å of the covalent radii's sum that no third atom bridges at over 80°. Formation energies have the Fermi level at the method's own valence edge, and exchange atoms with bcc W and Si. They leave out what the glass itself gained, where undoing the defect shows a gain. If the W held all the change, its formal valence would be the charge plus 4. An atom's spin or share is that in its Voronoi cell.", "charges_tried": ["+2", "+1", "0", "−1"], "site": "2 of 6", "place_angstrom": [4.38, 2.0, 8.19], "bonds_of_the_Si_that_was_there_in_r2scan": "O at 1.59, O at 1.61, O at 1.62, O at 1.63 Å", "the_host_cells_atoms_by_number_of_bonds_in_r2scan": {"O": {"2": 72}, "Si": {"4": 36}}, "structure_before_relaxing_made_from_the_r2scan_host": {"lattice_angstrom": [[11.727, 0.015, -0.007], [0.015, 11.403, 0.171], [-0.007, 0.171, 11.573]], "positions_angstrom": {"O1": [3.82, 2.45, 1.67], "O2": [4.86, 1.62, 11.24], "O3": [5.85, 9.45, 1.54], "O4": [7.17, 10.68, 3.38], "O5": [0.85, 3.22, 7.81], "O6": [8.36, 8.76, 2.03], "O7": [6.43, 3.31, 5.99], "O8": [9.11, 4.17, 11.43], "O9": [11.18, 3.27, 10.03], "O10": [3.22, 9.47, 1.35], "O11": [8.32, 3.77, 4.19], "O12": [1.16, 5.36, 11.24], "O13": [7.91, 1.78, 7.53], "O14": [8.79, 6.46, 0.84], "O15": [11.63, 5.28, 2.88], "O16": [5.78, 6.83, 11.23], "O17": [3.09, 5.37, 9.44], "O18": [7.32, 2.04, 10.7], "O19": [3.64, 5.29, 0.4], "O20": [8.17, 5.28, 6.36], "O21": [9.35, 11.15, 6.89], "O22": [2.46, 0.52, 0.26], "O23": [4.16, 6.84, 4.23], "O24": [1.59, 3.27, 2.78], "O25": [9.71, 1.6, 11.51], "O26": [4.35, 0.02, 2.32], "O27": [10.11, 4.2, 7.78], "O28": [1.82, 3.36, 5.32], "O29": [9.74, 2.1, 5.67], "O30": [3.39, 2.97, 7.4], "O31": [10.5, 1.63, 8.13], "O32": [2.71, 7.66, 7.98], "O33": [7.91, 6.12, 9.99], "O34": [2.26, 5.29, 6.94], "O35": [10.15, 9.5, 11.03], "O36": [11.37, 3.28, 1.02], "O37": [10.45, 6.17, 10.46], "O38": [9.48, 6.71, 3.33], "O39": [6.07, 1.78, 3.05], "O40": [0.41, 8.67, 6.94], "O41": [2.91, 10.07, 10.35], "O42": [8.49, 11.21, 10.05], "O43": [2.39, 10.21, 7.74], "O44": [5.48, 5.63, 2.1], "O45": [10.49, 5.0, 5.21], "O46": [3.56, 0.79, 8.89], "O47": [9.61, 8.83, 5.98], "O48": [8.69, 1.38, 3.32], "O49": [3.83, 4.37, 3.79], "O50": [10.86, 8.05, 1.54], "O51": [5.88, 4.16, 11.47], "O52": [2.65, 8.63, 5.55], "O53": [0.72, 6.24, 8.84], "O54": [0.58, 7.9, 10.9], "O55": [0.8, 9.96, 0.5], "O56": [4.88, 9.89, 8.46], "O57": [7.2, 9.56, 7.13], "O58": [11.51, 7.32, 4.8], "O59": [6.25, 5.4, 4.52], "O60": [7.83, 11.16, 0.94], "O61": [7.63, 8.71, 10.56], "O62": [7.03, 0.81, 5.27], "O63": [10.34, 6.71, 7.13], "O64": [10.8, 2.86, 3.47], "O65": [5.33, 1.24, 7.14], "O66": [3.54, 1.84, 4.09], "O67": [5.32, 2.93, 9.14], "O68": [4.46, 9.29, 3.81], "O69": [5.12, 8.33, 6.26], "O70": [9.31, 9.15, 8.58], "O71": [6.15, 7.63, 8.66], "O72": [2.7, 3.19, 10.94], "Si73": [8.33, 0.85, 11.11], "Si74": [0.28, 6.41, 10.38], "Si75": [0.06, 3.68, 2.53], "Si76": [5.88, 2.74, 10.65], "Si77": [4.47, 9.85, 2.3], "Si78": [10.8, 6.07, 4.03], "Si79": [5.82, 8.86, 7.63], "Si80": [11.47, 8.79, 0.22], "Si81": [9.37, 1.3, 7.03], "Si82": [6.67, 1.8, 6.49], "Si83": [3.46, 10.57, 8.91], "Si84": [10.33, 3.1, 11.4], "Si85": [8.88, 9.63, 10.06], "Si86": [6.84, 7.34, 10.1], "Si87": [11.11, 3.1, 8.43], "Si88": [3.4, 1.83, 0.23], "Si89": [8.82, 9.66, 7.13], "Si90": [2.02, 8.8, 7.04], "Si91": [7.33, 9.98, 1.93], "Si92": [4.92, 5.55, 3.63], "Si93": [2.36, 10.31, 0.25], "Si94": [4.12, 8.26, 4.99], "Si95": [10.93, 7.91, 6.2], "Si96": [4.49, 1.52, 2.82], "Si97": [7.23, 0.81, 3.68], "Si98": [7.3, 4.45, 5.26], "Si99": [9.41, 2.56, 4.17], "Si100": [9.04, 5.75, 11.09], "Si101": [2.69, 3.24, 3.97], "Si102": [2.24, 6.15, 8.3], "Si103": [2.64, 4.81, 10.9], "Si104": [9.36, 7.51, 1.93], "Si105": [5.25, 5.38, 0.51], "Si106": [9.77, 5.28, 6.65], "Si107": [2.07, 3.68, 6.87], "W108": [4.38, 2.0, 8.19]}}, "gap_in_hse06_ev": 7.51, "gap_in_r2scan_ev": 6.36, "levels": [{"charges": "+2/+1", "above_valence_edge_in_hse06_ev": 2.2, "below_conduction_edge_in_hse06_ev": 5.32, "above_valence_edge_in_r2scan_ev": 1.5}, {"charges": "+1/0", "above_valence_edge_in_hse06_ev": 4.42, "below_conduction_edge_in_hse06_ev": 3.09, "above_valence_edge_in_r2scan_ev": 3.63}, {"charges": "0/−1", "above_valence_edge_in_hse06_ev": 6.11, "below_conduction_edge_in_hse06_ev": 1.4, "above_valence_edge_in_r2scan_ev": 5.06}], "vertical_levels": [{"from_charge": "+2", "to_charge": "+1", "above_valence_edge_in_hse06_ev": 3.47, "below_conduction_edge_in_hse06_ev": 4.04}, {"from_charge": "+1", "to_charge": "+2", "above_valence_edge_in_hse06_ev": 0.94, "below_conduction_edge_in_hse06_ev": 6.57}, {"from_charge": "+1", "to_charge": "0", "above_valence_edge_in_hse06_ev": 6.12, "below_conduction_edge_in_hse06_ev": 1.39}, {"from_charge": "0", "to_charge": "+1", "above_valence_edge_in_hse06_ev": 2.94, "below_conduction_edge_in_hse06_ev": 4.57}, {"from_charge": "0", "to_charge": "−1", "above_valence_edge_in_hse06_ev": 8.04, "below_conduction_edge_in_hse06_ev": -0.53, "notes_on_hse06": ["Here it lies within the conduction band."]}, {"from_charge": "−1", "to_charge": "0", "above_valence_edge_in_hse06_ev": 4.22, "below_conduction_edge_in_hse06_ev": 3.29}], "u_by_charge_in_hse06_ev": {"+1": 2.22, "0": 1.69}, "states_in_hse06": [{"charge": "+2", "unpaired_electrons": 0, "lowest_of_the_charges_tried_at_fermi_levels": "below 2.20 eV", "formation_energy_in_r2scan_ev": 0.24, "correction_included_in_hse06_ev": 1.98, "bonds_of_the_added_W": "O at 1.76, O at 1.77, O at 1.80, O at 1.87, O at 2.08 Å", "unpaired_electrons_tried_in_either_method": [0], "starts": {"HSE06": 1, "r²SCAN": 7}, "largest_force_ev_per_angstrom": 0.04, "relaxed_positions_of_atoms_that_moved_over_0.15_angstrom": {"O1": [4.11, 2.36, 1.45], "O2": [4.6, 2.11, 10.61], "O11": [8.32, 3.62, 4.25], "O12": [1.1, 5.62, 11.29], "O13": [8.1, 1.84, 7.48], "O16": [5.7, 6.99, 11.22], "O18": [7.14, 1.99, 11.14], "O22": [2.56, 0.53, 0.14], "O23": [4.15, 6.77, 4.42], "O28": [2.01, 3.31, 5.33], "O29": [9.95, 2.06, 5.64], "O30": [3.5, 3.17, 7.53], "O31": [10.65, 1.56, 8.1], "O35": [10.08, 9.72, 11.11], "O42": [8.33, 11.32, 10.14], "O44": [5.42, 5.89, 2.14], "O48": [8.76, 1.25, 3.41], "O51": [5.92, 4.37, 11.63], "O54": [0.43, 8.09, 10.74], "O60": [7.93, 11.11, 1.1], "O65": [5.56, 1.27, 7.41], "O66": [3.62, 1.85, 3.93], "O67": [5.89, 3.3, 9.13], "O70": [9.31, 9.3, 8.65], "O72": [2.43, 3.34, 11.1], "Si73": [8.31, 0.85, 11.3], "Si74": [0.19, 6.56, 10.33], "Si76": [6.05, 3.05, 10.77], "Si81": [9.55, 1.27, 6.98], "Si82": [6.85, 1.83, 6.49], "Si83": [3.39, 10.44, 8.89], "Si88": [3.29, 1.95, 0.13], "Si96": [4.61, 1.46, 2.72], "Si103": [2.52, 4.97, 10.98], "Si105": [5.2, 5.61, 0.58], "W108": [4.53, 2.16, 8.54]}}, {"charge": "+1", "unpaired_electrons": 1, "carriers": "on or beside the defect", "lowest_of_the_charges_tried_at_fermi_levels": "above 2.20 eV and below 4.42 eV", "formation_energy_in_r2scan_ev": 1.74, "correction_included_in_hse06_ev": 0.58, "bonds_of_the_added_W": "O at 1.78, O at 1.85, O at 1.88, O at 1.95, O at 2.07 Å", "atoms_with_most_spin": [{"atom": "W108", "spin": 0.74}], "unpaired_electrons_tried_in_either_method": [1], "starts": {"HSE06": 1, "r²SCAN": 9}, "largest_force_ev_per_angstrom": 0.044, "relaxed_positions_of_atoms_that_moved_over_0.15_angstrom": {"O1": [4.09, 2.34, 1.47], "O2": [4.59, 2.25, 10.62], "O4": [7.15, 10.58, 3.52], "O6": [8.34, 8.67, 2.15], "O12": [1.12, 5.65, 11.32], "O13": [8.1, 1.83, 7.49], "O16": [5.72, 7.01, 11.23], "O18": [7.11, 1.99, 11.27], "O22": [2.61, 0.53, 0.12], "O23": [4.14, 6.73, 4.45], "O29": [9.95, 2.07, 5.63], "O30": [3.48, 3.23, 7.43], "O31": [10.65, 1.56, 8.08], "O35": [10.09, 9.75, 11.11], "O42": [8.31, 11.34, 10.17], "O44": [5.41, 5.91, 2.14], "O48": [8.72, 1.24, 3.43], "O49": [3.83, 4.37, 3.63], "O51": [5.99, 4.4, 11.65], "O54": [0.42, 8.11, 10.76], "O60": [7.98, 11.1, 1.14], "O65": [5.52, 1.22, 7.44], "O67": [6.07, 3.27, 9.13], "O68": [4.42, 9.12, 3.72], "O70": [9.32, 9.35, 8.65], "O72": [2.38, 3.34, 11.15], "Si73": [8.29, 0.87, 11.33], "Si74": [0.2, 6.58, 10.36], "Si76": [6.1, 3.09, 10.75], "Si80": [11.41, 8.95, 0.21], "Si81": [9.53, 1.27, 6.96], "Si85": [8.82, 9.79, 10.12], "Si88": [3.31, 1.97, 0.12], "Si103": [2.52, 4.96, 10.98], "Si105": [5.23, 5.61, 0.57], "W108": [4.49, 2.28, 8.55]}}, {"charge": "0", "unpaired_electrons": 2, "carriers": "on or beside the defect", "lowest_of_the_charges_tried_at_fermi_levels": "above 4.42 eV and below 6.11 eV", "formation_energy_in_r2scan_ev": 5.37, "bonds_of_the_added_W": "O at 1.89, O at 1.90, O at 1.95, O at 1.97, O at 2.43, O at 2.51 Å", "atoms_with_most_spin": [{"atom": "W108", "spin": 1.5}, {"atom": "O65", "spin": 0.12, "from_the_added_atom_angstrom": 1.9, "bonds": "Si at 1.58, W at 1.95 Å"}], "other_minima": [{"uncorrected_energy_over_this_in_hse06_ev": 0.08, "unpaired_electrons": 2}, {"uncorrected_energy_over_this_in_hse06_ev": 0.6, "unpaired_electrons": 0}], "unpaired_electrons_tried_in_either_method": [0, 2], "starts": {"HSE06": 3, "r²SCAN": 14}, "largest_force_ev_per_angstrom": 0.029, "relaxed_positions_of_atoms_that_moved_over_0.15_angstrom": {"O1": [3.82, 2.3, 1.55], "O2": [4.94, 1.75, 10.98], "O3": [5.84, 9.65, 1.47], "O6": [8.2, 8.67, 2.14], "O12": [1.28, 5.26, 11.18], "O18": [7.43, 2.03, 10.98], "O19": [3.78, 5.16, 0.27], "O22": [2.6, 0.43, 0.13], "O23": [4.02, 6.72, 4.47], "O25": [9.84, 1.59, 11.6], "O26": [4.12, -0.1, 2.51], "O30": [3.44, 3.2, 7.25], "O32": [2.75, 7.69, 7.82], "O34": [1.98, 5.38, 6.93], "O39": [5.94, 1.65, 3.05], "O41": [2.83, 9.87, 10.31], "O42": [8.56, 11.21, 10.2], "O44": [5.33, 5.84, 2.18], "O46": [3.37, 0.68, 9.01], "O48": [8.55, 1.36, 3.42], "O50": [10.76, 8.21, 1.7], "O51": [6.11, 4.18, 11.91], "O52": [2.68, 8.79, 5.47], "O53": [0.78, 6.51, 8.97], "O54": [0.64, 7.79, 11.28], "O60": [8.03, 11.13, 1.13], "O62": [6.82, 0.84, 5.38], "O64": [10.66, 2.87, 3.34], "O65": [5.33, 1.34, 7.47], "O67": [5.7, 3.48, 9.4], "O68": [4.58, 9.02, 3.68], "O72": [2.87, 3.14, 10.68], "Si73": [8.44, 0.82, 11.29], "Si74": [0.36, 6.41, 10.51], "Si76": [6.13, 2.94, 10.85], "Si82": [6.58, 1.84, 6.64], "Si88": [3.48, 1.76, 0.08], "Si96": [4.36, 1.43, 2.83], "Si97": [7.1, 0.78, 3.8], "Si103": [2.75, 4.79, 10.76], "W108": [4.24, 2.34, 8.73]}}, {"charge": "−1", "unpaired_electrons": 1, "carriers": "on or beside the defect", "lowest_of_the_charges_tried_at_fermi_levels": "above 6.11 eV", "formation_energy_in_r2scan_ev": 10.43, "correction_included_in_hse06_ev": 0.24, "bonds_of_the_added_W": "O at 1.70, O at 1.95, O at 1.95, O at 2.08, Si at 2.43 Å", "atoms_with_most_spin": [{"atom": "W108", "spin": 0.69}], "other_minima": [{"uncorrected_energy_over_this_in_hse06_ev": 0.24, "unpaired_electrons": 1}, {"uncorrected_energy_over_this_in_hse06_ev": 0.48, "unpaired_electrons": 3}], "unpaired_electrons_tried_in_either_method": [1, 3], "starts": {"HSE06": 3, "r²SCAN": 21}, "largest_force_ev_per_angstrom": 0.012, "relaxed_positions_of_atoms_that_moved_over_0.15_angstrom": {"O1": [3.46, 2.2, 1.71], "O2": [4.95, 1.67, 11.44], "O3": [5.67, 9.92, 1.47], "O4": [7.02, 10.73, 3.54], "O5": [0.82, 2.96, 7.76], "O6": [7.91, 8.69, 2.11], "O8": [9.17, 4.2, 11.56], "O11": [8.26, 4.0, 4.12], "O12": [1.21, 5.19, 11.24], "O13": [7.75, 1.8, 7.6], "O14": [8.94, 6.58, 0.87], "O15": [11.32, 5.31, 2.74], "O19": [3.72, 5.17, 0.32], "O21": [9.13, 11.21, 6.74], "O22": [2.55, 0.36, 0.07], "O23": [3.95, 6.7, 4.28], "O24": [1.42, 3.49, 2.87], "O26": [3.81, -0.16, 2.79], "O28": [1.7, 3.77, 5.36], "O29": [9.51, 2.23, 5.66], "O30": [3.39, 3.52, 7.34], "O31": [10.33, 1.61, 8.05], "O32": [2.84, 7.57, 7.74], "O33": [8.03, 6.06, 10.06], "O34": [1.5, 5.4, 7.29], "O35": [10.25, 9.23, 10.93], "O38": [9.31, 6.83, 3.42], "O39": [5.65, 1.63, 3.16], "O40": [0.53, 8.67, 6.81], "O41": [2.91, 9.74, 10.38], "O42": [8.57, 11.13, 10.22], "O43": [2.45, 10.12, 7.85], "O46": [4.01, 0.41, 9.15], "O48": [8.29, 1.53, 3.44], "O50": [10.51, 8.57, 1.85], "O51": [6.0, 4.14, 11.56], "O52": [2.8, 8.82, 5.48], "O53": [0.94, 6.98, 9.34], "O54": [0.47, 7.62, 11.84], "O56": [4.92, 9.53, 8.46], "O57": [7.24, 9.37, 7.08], "O60": [7.95, 11.19, 1.12], "O62": [6.65, 0.89, 5.46], "O64": [10.57, 2.84, 3.36], "O65": [3.81, 0.84, 6.51], "O66": [3.13, 1.92, 4.18], "O68": [4.69, 8.97, 3.66], "O69": [5.22, 8.11, 6.18], "O70": [9.38, 9.29, 8.53], "O71": [6.29, 7.38, 8.58], "O72": [2.76, 3.09, 10.85], "Si74": [0.36, 6.46, 10.74], "Si75": [-0.11, 3.71, 2.51], "Si77": [4.32, 9.84, 2.37], "Si78": [10.66, 6.12, 3.98], "Si79": [5.9, 8.6, 7.57], "Si80": [11.37, 8.81, 0.49], "Si81": [9.15, 1.35, 6.97], "Si82": [6.39, 1.97, 6.69], "Si83": [3.59, 10.31, 9.0], "Si91": [7.17, 10.12, 2.04], "Si93": [2.35, 10.16, 0.2], "Si96": [4.06, 1.4, 2.98], "Si97": [6.88, 0.85, 3.88], "Si98": [7.29, 4.61, 5.27], "Si99": [9.18, 2.67, 4.14], "Si101": [2.53, 3.4, 4.04], "Si102": [2.12, 6.33, 8.45], "Si104": [9.15, 7.67, 2.05], "Si107": [1.89, 3.87, 6.95], "W108": [4.24, 1.83, 7.83]}}], "notes_on_the_results": {"warnings": ["HSE06 often shares a hole between two O in silica, as at five of our six sites of Al there, where spin resonance finds it on one."]}}